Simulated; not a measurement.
{"series": "Core levels after a step on hydroxylated bixbyite In₂O₃(111), with 3.4 bridging OH per nm²: a precursor of Si binds at O–H and loses NMe₂ as HNMe₂", "what_changes": "the rest of the precursor", "about": "These values are gathered from the members' own records, and the series may have further members that aren't given here. A pair of members is compared in the methods that have both. The methods disagree on it if two put it in opposite orders, each by more than any stated margin, and it's otherwise too close to tell if one is within that margin. Signs are counted likewise. A percentage is null where the mean size is within the margin. Agreement between methods doesn't show that they're right.", "quantities": [{"quantity": "Si 2p3/2 binding energy from the clean face's vacuum level, in eV", "methods_and_checks": ["Plane-wave PAW DFT in VASP 6.6.1, as the difference of total energies with and without a core hole, corrected on a surface for the hole's periodic images. Each functional takes the same structure, which r²SCAN+rVV10 in our DFT code relaxed, mostly from a learned potential's proposal. Each element's binding energies are tied to one measured line, so the functionals' agreement on their size shows little, and it's their changes between members that test them. The runs have a frozen core, and on our test molecules r²SCAN's 2p shifts of Al, Si, P and S were on average 6 to 7% larger than all-electron PySCF's, by up to 0.6 eV, and some metals' were off by as large a share or more. A small shift whose initial- and final-state parts nearly cancel can be off by a larger one. A member with unlike atoms of an element gives the sort that its note names. Unless the quantity names an element, that atom can be of another element from one member to the next, as the one that binds comes first. Outside metals each face has its own zero, its vacuum level, so a change of binding energy between faces includes that of their potentials, and spectra wouldn't show it as it stands. Members can differ in their site and coverage, and their own records have the known errors."], "members": [{"member": "SiH(NMe₂)₃", "note": "2p3/2 of Si in C4H13N2Si, bonded to H and 2 N, and to O of the surface; its sort is unchecked against measurements", "r²SCAN": 105.7, "HSE06": 105.74, "PBEsol": 105.58}, {"member": "SiMe₃(NMe₂)", "note": "2p3/2 of Si in C3H9Si, bonded to 3 C, and to O of the surface; its sort is unchecked against measurements", "r²SCAN": 104.87, "HSE06": 104.9, "PBEsol": 104.81}], "agreement": {"margin": 0.1, "all methods": {"on_each_member's_sign": {"agree": 2, "disagree": 0}, "on_each_pair's_order": {"agree": 1, "disagree": 0}}, "HSE06 against r²SCAN": {"on_each_member's_sign": {"agree": 2, "disagree": 0}, "on_each_pair's_order": {"agree": 1, "disagree": 0}, "mean_difference": 0.035, "mean_absolute_difference_as_percent_of_the_mean_size": 0.0, "mean_absolute_difference_in_changes_between_members_as_percent_of_their_mean_size": 1.2}, "PBEsol against r²SCAN": {"on_each_member's_sign": {"agree": 2, "disagree": 0}, "on_each_pair's_order": {"agree": 1, "disagree": 0}, "mean_difference": -0.09, "mean_absolute_difference_as_percent_of_the_mean_size": 0.1, "mean_absolute_difference_in_changes_between_members_as_percent_of_their_mean_size": 7.2}}}, {"quantity": "C 1s binding energy from the clean face's vacuum level, in eV", "methods_and_checks": ["Plane-wave PAW DFT in VASP 6.6.1, as the difference of total energies with and without a core hole, corrected on a surface for the hole's periodic images. Each functional takes the same structure, which r²SCAN+rVV10 in our DFT code relaxed, mostly from a learned potential's proposal. Each element's binding energies are tied to one measured line, so the functionals' agreement on their size shows little, and it's their changes between members that test them. The runs have a frozen core, and on our test molecules r²SCAN's 2p shifts of Al, Si, P and S were on average 6 to 7% larger than all-electron PySCF's, by up to 0.6 eV, and some metals' were off by as large a share or more. A small shift whose initial- and final-state parts nearly cancel can be off by a larger one. A member with unlike atoms of an element gives the sort that its note names. Unless the quantity names an element, that atom can be of another element from one member to the next, as the one that binds comes first. Outside metals each face has its own zero, its vacuum level, so a change of binding energy between faces includes that of their potentials, and spectra wouldn't show it as it stands. Members can differ in their site and coverage, and their own records have the known errors."], "members": [{"member": "SiH(NMe₂)₃", "note": "1s of C in C4H13N2Si, bonded to 3 H and N; its sort is unchecked against measurements", "r²SCAN": 290.14, "HSE06": 290.17, "PBEsol": 290.07}, {"member": "SiMe₃(NMe₂)", "note": "1s of C in C3H9Si, bonded to 3 H and Si; its sort is unchecked against measurements", "r²SCAN": 288.5, "HSE06": 288.55, "PBEsol": 288.48}], "agreement": {"margin": 0.1, "all methods": {"on_each_member's_sign": {"agree": 2, "disagree": 0}, "on_each_pair's_order": {"agree": 1, "disagree": 0}}, "HSE06 against r²SCAN": {"on_each_member's_sign": {"agree": 2, "disagree": 0}, "on_each_pair's_order": {"agree": 1, "disagree": 0}, "mean_difference": 0.04, "mean_absolute_difference_as_percent_of_the_mean_size": 0.0, "mean_absolute_difference_in_changes_between_members_as_percent_of_their_mean_size": 1.2}, "PBEsol against r²SCAN": {"on_each_member's_sign": {"agree": 2, "disagree": 0}, "on_each_pair's_order": {"agree": 1, "disagree": 0}, "mean_difference": -0.045, "mean_absolute_difference_as_percent_of_the_mean_size": 0.0, "mean_absolute_difference_in_changes_between_members_as_percent_of_their_mean_size": 3.0}}}, {"quantity": "shift from the substrate's own line, of a surface atom that the species has changed, in eV", "methods_and_checks": ["Plane-wave PAW DFT in VASP 6.6.1, as the difference of total energies with and without a core hole, corrected on a surface for the hole's periodic images. Each functional takes the same structure, which r²SCAN+rVV10 in our DFT code relaxed, mostly from a learned potential's proposal. Each element's binding energies are tied to one measured line, so the functionals' agreement on their size shows little, and it's their changes between members that test them. The runs have a frozen core, and on our test molecules r²SCAN's 2p shifts of Al, Si, P and S were on average 6 to 7% larger than all-electron PySCF's, by up to 0.6 eV, and some metals' were off by as large a share or more. A small shift whose initial- and final-state parts nearly cancel can be off by a larger one. A member with unlike atoms of an element gives the sort that its note names. Unless the quantity names an element, that atom can be of another element from one member to the next, as the one that binds comes first. Outside metals each face has its own zero, its vacuum level, so a change of binding energy between faces includes that of their potentials, and spectra wouldn't show it as it stands. Members can differ in their site and coverage, and their own records have the known errors."], "members": [{"member": "SiH(NMe₂)₃", "note": "3d5/2 of surface In bonded to 5 O, and to N of the species; its sort is unchecked against measurements", "r²SCAN": 0.26, "HSE06": 0.27, "PBEsol": 0.22}, {"member": "SiMe₃(NMe₂)", "note": "1s of surface O bonded to 2 In, and to Si of the species; its sort is unchecked against measurements", "r²SCAN": 0.69, "HSE06": 0.67, "PBEsol": 0.58}], "agreement": {"margin": 0.1, "all methods": {"on_each_member's_sign": {"agree": 2, "disagree": 0}, "on_each_pair's_order": {"agree": 1, "disagree": 0}}, "HSE06 against r²SCAN": {"on_each_member's_sign": {"agree": 2, "disagree": 0}, "on_each_pair's_order": {"agree": 1, "disagree": 0}, "mean_difference": -0.005, "mean_absolute_difference_as_percent_of_the_mean_size": 3.2, "mean_absolute_difference_in_changes_between_members_as_percent_of_their_mean_size": 7.0}, "PBEsol against r²SCAN": {"on_each_member's_sign": {"agree": 2, "disagree": 0}, "on_each_pair's_order": {"agree": 1, "disagree": 0}, "mean_difference": -0.075, "mean_absolute_difference_as_percent_of_the_mean_size": 15.8, "mean_absolute_difference_in_changes_between_members_as_percent_of_their_mean_size": 16.3}}}]}